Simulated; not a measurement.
{"formula": "SrMgF4", "space_group": "P2_1/c", "property": "spin–orbit splittings at the band edges", "method": {"name": "r²SCAN with spin–orbit coupling", "program": "dft", "known_error": "In our tests on 11 semiconductors with no atom heavier than tellurium, r²SCAN's split-off energies were typically 5% under the measured ones (in Carrier and Wei, arXiv:cond-mat/0403409), while its gaps are usually too narrow, and its spin splittings have had only one test against measurement (Sakano et al., arXiv:1205.3005)."}, "notes": ["The bands, and so the gap, were made self-consistent with spin–orbit coupling, with no atom moved.", "The crystal has an inversion, which with time reversal keeps every level twofold, so no band's spins are split.", "The remaining notes are on the crystal's structure and ground state.", "The gap of a halide in r²SCAN is typically 25 to 35% too narrow, by our tests."], "caution": "The crystal's structure or ground state is in some doubt; see the notes after the results.", "structure": {"cell": {"a": 5.396, "b": 5.519, "c": 5.418, "beta": 95.37}, "sites": [["Sr", "2a", 0, 0, 0], ["Mg", "2d", 0.5, 0, 0.5], ["F", "4e", 0.1837, 0.136, 0.3992], ["F", "4e", 0.3594, 0.7038, 0.2741]], "relaxed_in": "r²SCAN", "starting_structure": "a calculated one from the Alexandria database"}, "values": {"r²SCAN_gap_without_the_coupling_eV": 7.68, "r²SCAN_gap_with_the_coupling_eV": 7.67, "valence_top_at": "Γ", "conduction_bottom_at": "Γ", "valence_spin_splitting_meV": 0, "valence_spin_splitting_coefficient_α_eV_Å": 0, "conduction_spin_splitting_meV": 0, "conduction_spin_splitting_coefficient_α_eV_Å": 0}, "ground_state": {"method": "r²SCAN", "program": "dft", "energy_above_hull_meV_per_atom": 75, "magnetic_order": "none"}, "notes_on_the_results": {"notes": ["Without the coupling, neither edge is a threefold level that lies clear of the other bands, so no split-off energy is given.", "The remaining notes are on the crystal's structure and ground state.", "Another structure of this formula, a measured one (COD 2012071) in space group P2_1, lies 59 meV per atom below the crystal."]}, "run_times": {"this_property": ["r²SCAN+SOC single point with band energies (12 atoms, 60 k-points, with a search for the band edges over many further k-points): 12 s on 16 vCPUs (Intel Xeon)."]}}